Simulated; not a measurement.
{"formula": "Cs2CdBr2Cl2", "space_group": "I4/mmm", "property": "lattice thermal conductivity", "of": {"temperature_K": 300}, "method": {"name": "the phonons' Boltzmann equation with three-phonon, four-phonon and isotope scattering, and wave-like tunnelling between branches, on forces from r²SCAN+rVV10", "program": "The DFT code, phono3py 4.13 and FourPhonon 1.3, with our own scripts for the force constants", "known_error": "In our tests near 300 K, some in PBEsol, crystals that were too anharmonic for this method or had imaginary modes came out at 0.3 to 4 times the measured value."}, "notes": ["The crystal is taken as perfectly ordered, and any mixing of its elements on one kind of site, as in a solid solution, would usually lower the conductivity, and greatly if their masses differ widely.", "Wavevectors q are in the reciprocal axes of the conventional cell.", "The remaining notes are on the crystal's structure and ground state.", "The gap of a halide in r²SCAN+rVV10 is typically 25 to 35% too narrow, by our tests."], "caution": "Some of these results are doubtful; see the notes after them.", "structure": {"cell": {"a": 5.288, "c": 17.422}, "sites": [["Cs", "4e", 0, 0, 0.3632], ["Cd", "2a", 0, 0, 0], ["Br", "4e", 0, 0, 0.1569], ["Cl", "4c", 0, 0.5, 0]], "relaxed_in": "r²SCAN+rVV10", "starting_structure": "a calculated one, made by putting other elements into a structure from the Materials Project or the Crystallography Open Database and relaxing it with the learned potential PET-OMat"}, "values": {"conductivity_W_per_m_K": null}, "ground_state": {"method": "r²SCAN+rVV10", "program": "dft", "energy_above_hull_meV_per_atom": 0, "magnetic_order": "none"}, "notes_on_the_results": {"notes": ["The conductivity isn't settled, since in displacements as large as thermal motion's at 300 K the cubic forces are 30.1% of the harmonic ones, and we trust force constants of the lattice at rest only up to 30%. Its phonons' widths are on average 6.2% of their frequencies. The fitted force constants give no imaginary phonon.", "The solution itself came to 0.87 W/(m K), as a mean over directions. That and the figures below may be far off, and count as no values. In our tests, crystals that were too anharmonic mostly came out at 0.4 to 0.9 times their measured conductivities, but CuI at 4 times. The force constants were fitted to the forces in 98 randomly displaced supercells, with Born charges found by perturbation theory with r²SCAN.", "By direction, the solution came to 1.05 W/(m K) in the plane of a and b, and 0.51 along c.", "The heat capacity is 1.16 MJ/(m³ K). In displacements as large as classical thermal motion's, the cubic forces are 30% of the harmonic ones. The strongest bonds set that figure, which says little of a loosely held atom. Over all the modes, most of which carry little heat, the phonons' widths are on average 6.2% of their frequencies. Four-phonon collisions make 16% of the scattering of those that carry the heat.", "Half of the heat is carried by phonons below 31 cm⁻¹, and nine tenths below 98, in a spectrum that reaches 258. Half is carried by free paths of over 8.5 nm, in modes that hold 2.4% of the heat capacity. Half is carried by phonons that are faster than 1.6 km/s, and half by those that live longer than 5.6 ps. These medians follow whichever modes still carry the heat, so more scattering can raise them. Those figures are of the mean over directions. In the worst one, half of the heat is carried by modes that hold 0.29% of the heat capacity, and the carriers' velocities have a median component that way of 1.4 km/s, and their lifetimes a median of 7.7 ps. In the best, those are 1.7%, 1.4 km/s and 5.3 ps.", "By frequency, in steps of 20 cm⁻¹ from zero, the shares of the heat are 30, 34, 15, 5, 6, 3 and 2%, with 4% above 140. By branch, counted from the lowest at each wavevector, the first 6 carry 27, 24, 20, 4, 2 and 2%, and the other 15 together 22%.", "These are the 8 modes with the largest shares of the heat on this mesh of 1,690 wavevectors, each with its number of equivalent wavevectors, its frequency, speed and lifetime, and their joint share: branch 3 at q = (1/13, 0, 1/5), ×8, 16 cm⁻¹, 2.6 km/s, 26 ps, 3.0%; branch 3 at q = (1/13, 0, 0), ×4, 15 cm⁻¹, 2.9 km/s, 21 ps, 2.0%; branch 2 at q = (1/13, 0, 1/5), ×8, 11 cm⁻¹, 2.1 km/s, 22 ps, 1.6%; branch 1 at q = (1/13, 0, 0), ×4, 4 cm⁻¹, 0.94 km/s, 160 ps, 1.5%; branch 3 at q = (1/13, 1/13, 1/5), ×8, 22 cm⁻¹, 2.8 km/s, 12 ps, 1.4%; branch 1 at q = (1/13, 1/13, 1/5), ×8, 12 cm⁻¹, 2.2 km/s, 15 ps, 1.2%; branch 1 at q = (1/13, 0, 1/5), ×8, 9 cm⁻¹, 1.7 km/s, 24 ps, 1.2%; branch 2 at q = (1/13, 0, 3/5), ×8, 16 cm⁻¹, 2.4 km/s, 16 ps, 1.1%. The modes nearest Γ also stand for the longer waves that the mesh misses, so their shares, and those of the lowest frequencies, depend on the mesh. The four-phonon rates are sampled at random, so the lifetime and share of a mode that is scattered mostly that way can be far off.", "It would be 20% higher without four-phonon scattering, the same with one isotope of each element, and the same by relaxation times, which treat every collision as resisting the flow. Tunnelling between modes gives 13% of it, or 0.11 W/(m K), which is left out of the shares of the heat above. Our own correction for the longest sound waves, which phono3py's mesh samples poorly, gives 6% of the conductivity. In grains of 100 nm, whose walls scatter every phonon, it is 0.76 W/(m K), or 87% as much. That includes 0.11 W/(m K) of tunnelling, which was calculated again with the walls' scattering added to the modes' widths. Of the heat in those grains, tunnelling aside, half is carried below 34 cm⁻¹ and nine tenths below 110, and the lowest three branches carry 67%. With tunnelling, the conductivity within such a grain is 0.92 W/(m K) along a, 0.92 along b and 0.42 along c. Tunnelling isn't calculated again for the mean values without four-phonon scattering and with one isotope of each element, but is held at 0.11 W/(m K).", "By the fitted force constants, the lowest optical mode at Γ is 41 cm⁻¹, moving the atoms mostly perpendicular to c, with 71% of its kinetic energy on Cs and 29% on Br; and the lowest mode of the waves that double the cell, at the zone-boundary point q = (0, 0, 1), is 9 cm⁻¹, moving the atoms mostly perpendicular to c, with 43% of its kinetic energy on Cs, 27% on Br, 18% on Cd and 12% on Cl. Under 40 cm⁻¹ the fit can be off by tens of cm⁻¹, and can hide a weak instability. A mode can be low because its atoms are heavy, so these shares needn't show which atom is held most loosely.", "At 300 K its phonons are strongly damped. Heat then also shifts their frequencies, which is left out, and can change the value by a third or more.", "In its harmonic spectrum, by frozen waves, a mode at Γ or on the zone's boundary is too soft, beside the calculation's noise, to be sure of its frequency or that it's real."]}, "run_times": {"this_property": ["Drawing of randomly displaced supercells: 1 s on 4 vCPUs (AMD EPYC).", "r²SCAN+rVV10 single point, 88 runs: from 16 s (21 atoms, 4 k-points) to 35 s (35 atoms, 4 k-points) on 4 vCPUs (Intel Xeon), summing to 36 min.", "r²SCAN+rVV10 single point, 14 runs: from 5 s (28 atoms, 2×2×2 k-mesh) to 18 s (35 atoms, 6 k-points) on 16 vCPUs, summing to 2.0 min.", "r²SCAN DFPT permittivity and Born charges with their ground state (7 atoms, 36 k-points, further k-points of its own for the field's response): 36 s on 4 vCPUs (Intel Xeon).", "phono3py and FourPhonon, phonon Boltzmann transport with three-phonon scattering and randomly sampled four-phonon processes, after a fit of force constants to given forces (7 atoms, 1,690 three-phonon q-points): 4.7 min on 16 vCPUs (AMD EPYC).", "Together these used 4.3 vCPU-hours."]}}